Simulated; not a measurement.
{"material": "amorphous Hf₉₃Zr₇ oxide", "family": "amorphous high-κ oxides", "design": {"base": "Hf", "second": "Zr", "second_percent": 7, "third": null, "third_percent": 0, "fourth": null, "fourth_percent": 0, "nitrogen": 0}, "nominal_atomic_percent": {"Hf": 31.0, "O": 66.67, "Zr": 2.33}, "method": "One cell of this glass, which learned potentials quenched from the melt and DFT then relaxed. One cell's values scatter about the glass's. Springs kept the hot anions from pairing. So fast a quench leaves more disorder than a real glass has, and the composition may really crystallise or unmix. VASP then calculated the cells in r²SCAN+rVV10 at one k-point, without spin. A learned potential proposes how the ions follow a strain or a field, and directions in which it slides are pinned. That can leave one cell's modulus a fifth too high. The moduli are Voigt's averages, an upper bound. Neighbours are counted within 1.32 times the cation's usual distance to its three nearest anions, and their means are over the cations. The mean bond length averages each kind of bond's median. The formation energy is from the elements' crystals and molecules, with no correction. The electrons' responses are plain r²SCAN's. The spectrum is of independent electrons on a finer mesh, with the empty bands raised by HSE06's shift. Tauc's line is fitted where α is 30,000 to 200,000 per cm, and no gap is given where it ends well below the cells' lowest transitions. The index is at 633 nm, from ε∞ in a finite field, with that spectrum's dispersion.", "check_against_measurements": {"summary": "Against measurements on dense films and bulk glasses of oxides and oxynitrides, this method's mean error, and its root-mean-square error in a change, were: density 1% low and 5% (45 cases); Young's modulus 18% low and 21% (29 cases); index 1% high and 3% (34 cases); dielectric constant κ 3% low and 37% (76 cases); Tauc gap 13% low and 23% (31 cases, and 1 with no value). Over amorphous materials of all sorts, they were 1% high and 2% for 50 bond lengths, and 1% high and 13% for 53 coordination numbers. No formation energy or thermal conductivity was compared.", "properties": {"density": {"bar": "met", "least_change_taken_as_resolved": "12%"}, "Young's modulus": {"bar": "missed, with an error in a change of 21% (23% among films), against a bar of 11% and 64% for predicting no change", "least_change_taken_as_resolved": "26%"}, "refractive index": {"bar": "missed, with an error in a change of 4.1% among films, against a bar of 3.5% and 19% for predicting no change", "least_change_taken_as_resolved": "7%"}, "dielectric constant κ": {"bar": "missed, with an error in a change of 37% (45% among films), against a bar of 15% and 90% for predicting no change", "least_change_taken_as_resolved": "57%"}, "Tauc gap": {"bar": "missed, with an error in a change of 23%, against a bar of 9% and 39% for predicting no change", "least_change_taken_as_resolved": "26%"}, "mean bond length": {"bar": "missed, with an error in a change of 2.7% among films, against a bar of 2% and 22% for predicting no change", "least_change_taken_as_resolved": "4%"}, "mean coordination number": {"bar": "missed, with an error in a change of 13% (15% among films), against a bar of 10% and 69% for predicting no change", "least_change_taken_as_resolved": "17%"}}}, "atoms_in_the_cell": {"Hf": 31, "O": 68, "Zr": 3}, "density_g_per_cm3": 9.1, "youngs_modulus_gpa": 146.239, "mean_coordination": 6.559, "mean_bond_length_angstrom": 2.114, "formation_energy_ev_per_atom": -3.723, "bulk_modulus_gpa": 136.711, "shear_modulus_gpa": 55.321, "failures": [], "structure_from_the_learned_potential": {"cubic_cell_side_angstrom": 10.821, "positions_angstrom": {"Hf": [[10.504, 9.012, 3.041], [9.453, 10.791, 7.727], [10.331, 4.875, 3.597], [8.119, 5.714, 7.354], [0.855, 3.549, 0.722], [5.958, 9.902, 10.621], [6.048, 4.626, 9.951], [4.452, 10.151, 2.532], [5.038, 6.78, 1.63], [4.196, 10.452, 7.906], [7.928, 7.253, 4.129], [4.584, 8.487, 5.136], [0.873, 5.233, 8.644], [9.547, 1.737, 2.747], [6.466, 8.58, 7.672], [8.854, 2.881, 9.278], [7.512, 3.168, 4.656], [2.319, 6.582, 3.636], [0.713, 6.797, 0.76], [4.307, 3.568, 2.549], [3.257, 3.154, 8.392], [9.899, 10.523, 0.163], [2.368, 0.768, 0.071], [7.944, 4.772, 1.515], [3.853, 6.973, 8.991], [8.729, 7.534, 10.433], [0.904, 8.684, 8.776], [7.241, 10.625, 5.01], [5.152, 5.364, 6.027], [2.03, 1.489, 3.307], [1.471, 10.147, 5.694]], "O": [[7.087, 4.799, 5.887], [9.27, 2.12, 7.41], [3.712, 6.544, 5.261], [2.584, 2.665, 1.561], [4.577, 6.014, 10.584], [8.69, 1.249, 4.56], [10.625, 6.976, 9.64], [0.952, 5.572, 4.906], [4.326, 8.271, 7.307], [9.983, 7.034, 3.634], [3.871, 1.454, 7.316], [9.872, 3.699, 1.821], [8.943, 0.893, 9.646], [4.786, 3.182, 9.599], [3.982, 7.97, 3.2], [7.858, 9.305, 0.112], [5.951, 9.607, 3.831], [6.193, 10.415, 8.648], [9.505, 3.757, 5.185], [2.289, 7.779, 10.027], [2.257, 9.859, 7.643], [7.768, 2.77, 2.708], [0.2, 1.47, 1.017], [2.961, 3.353, 4.06], [9.334, 10.681, 2.095], [1.068, 5.259, 2.257], [2.574, 10.783, 1.916], [3.332, 10.031, 4.832], [9.782, 9.368, 9.196], [3.875, 10.777, 9.876], [8.649, 9.146, 4.088], [9.553, 6.142, 1.02], [1.254, 3.509, 7.416], [5.813, 4.526, 1.426], [10.465, 3.817, 9.82], [4.219, 1.391, 3.352], [5.551, 0.355, 1.26], [10.06, 5.364, 7.44], [7.525, 4.157, 8.486], [10.733, 9.043, 6.887], [1.437, 7.864, 2.299], [6.354, 7.42, 5.658], [5.606, 5.859, 7.967], [4.161, 3.784, 6.59], [1.542, 5.201, 10.622], [6.765, 6.917, 2.534], [3.674, 5.514, 2.511], [0.995, 10.373, 10.15], [7.972, 7.399, 8.471], [8.276, 5.162, 3.528], [0.602, 10.687, 3.805], [2.964, 5.18, 8.481], [7.646, 3.416, 0.002], [8.858, 6.96, 5.925], [2.0, 2.466, 9.877], [6.29, 1.635, 5.358], [4.861, 8.724, 1.04], [7.299, 6.132, 10.795], [5.593, 10.009, 6.27], [1.218, 8.262, 4.78], [1.375, 6.99, 7.584], [5.463, 3.837, 4.25], [8.032, 9.9, 6.74], [10.282, 8.602, 0.957], [0.151, 0.628, 6.607], [0.339, 2.634, 3.742], [5.508, 8.193, 9.444], [2.116, 1.41, 5.364]], "Zr": [[0.038, 7.093, 6.029], [4.212, 2.168, 5.329], [0.127, 2.572, 6.076]]}}, "structure_relaxed_by_dft": {"cubic_cell_side_angstrom": 10.795, "positions_angstrom": {"Hf": [[10.478, 8.992, 3.034], [9.419, 10.766, 7.718], [10.305, 4.866, 3.59], [8.115, 5.707, 7.332], [0.854, 3.546, 0.727], [5.947, 9.908, 10.597], [6.028, 4.627, 9.914], [4.447, 10.128, 2.522], [5.022, 6.757, 1.607], [4.197, 10.398, 7.898], [7.907, 7.232, 4.113], [4.574, 8.462, 5.11], [0.882, 5.206, 8.632], [9.513, 1.734, 2.736], [6.456, 8.554, 7.645], [8.82, 2.87, 9.254], [7.496, 3.166, 4.647], [2.312, 6.557, 3.631], [0.719, 6.792, 0.761], [4.302, 3.555, 2.54], [3.252, 3.117, 8.37], [9.866, 10.495, 0.164], [2.354, 0.769, 0.079], [7.922, 4.772, 1.51], [3.823, 6.956, 8.934], [8.71, 7.52, 10.408], [0.898, 8.669, 8.764], [7.226, 10.602, 5.001], [5.144, 5.331, 5.987], [2.021, 1.483, 3.304], [1.468, 10.116, 5.69]], "O": [[7.082, 4.778, 5.884], [9.241, 2.111, 7.389], [3.707, 6.518, 5.232], [2.586, 2.65, 1.552], [4.565, 6.024, 10.537], [8.671, 1.255, 4.548], [10.596, 6.956, 9.616], [0.951, 5.556, 4.898], [4.306, 8.251, 7.259], [9.958, 7.023, 3.62], [3.855, 1.424, 7.299], [9.844, 3.695, 1.821], [8.912, 0.888, 9.631], [4.781, 3.162, 9.583], [3.969, 7.954, 3.178], [7.843, 9.287, 0.123], [5.938, 9.583, 3.821], [6.213, 10.403, 8.623], [9.485, 3.75, 5.176], [2.277, 7.761, 10.02], [2.254, 9.822, 7.627], [7.737, 2.774, 2.697], [0.205, 1.464, 1.02], [2.951, 3.342, 4.053], [9.311, 10.648, 2.097], [1.068, 5.252, 2.254], [2.571, 10.757, 1.912], [3.327, 10.023, 4.819], [9.745, 9.334, 9.183], [3.872, 10.757, 9.864], [8.623, 9.13, 4.079], [9.526, 6.128, 1.022], [1.258, 3.486, 7.41], [5.788, 4.534, 1.413], [10.439, 3.795, 9.797], [4.209, 1.385, 3.347], [5.567, 0.38, 1.277], [10.055, 5.373, 7.417], [7.509, 4.161, 8.464], [10.699, 9.012, 6.886], [1.434, 7.858, 2.306], [6.339, 7.388, 5.635], [5.573, 5.863, 7.939], [4.157, 3.763, 6.582], [1.536, 5.19, 10.603], [6.755, 6.892, 2.514], [3.663, 5.495, 2.497], [0.986, 10.348, 10.12], [7.949, 7.384, 8.451], [8.251, 5.15, 3.531], [0.598, 10.665, 3.803], [2.962, 5.139, 8.482], [7.627, 3.42, 0.002], [8.843, 6.947, 5.902], [1.991, 2.464, 9.859], [6.272, 1.632, 5.344], [4.88, 8.711, 1.043], [7.268, 6.129, 10.757], [5.58, 9.985, 6.249], [1.236, 8.234, 4.785], [1.411, 6.972, 7.584], [5.452, 3.85, 4.242], [8.013, 9.867, 6.721], [10.262, 8.58, 0.957], [0.141, 0.614, 6.594], [0.336, 2.634, 3.726], [5.447, 8.222, 9.396], [2.097, 1.407, 5.361]], "Zr": [[0.05, 7.069, 6.035], [4.197, 2.147, 5.323], [0.141, 2.556, 6.054]]}}, "run_times": ["melt and quench on the learned potential PET-MAD-S 1.6, 6 runs (99 to 102 atoms): 4,427 to 6,131 s each on 4 vCPUs (AMD EPYC).", "r²SCAN+rVV10 relaxation in VASP, 6 runs (99 to 102 atoms): 251 to 1,139 s each on 16 vCPUs (AMD EPYC, Intel Xeon).", "r²SCAN response to a field in VASP, 4 runs (99 to 102 atoms): 1,539 to 1,996 s each on 16 vCPUs (AMD EPYC, Intel Xeon).", "r²SCAN+rVV10 force constants in VASP, 4 runs (99 to 102 atoms): 534 to 603 s each on 16 vCPUs (AMD EPYC, Intel Xeon).", "r²SCAN+rVV10 elastic constants in VASP, 6 runs (99 to 102 atoms): 820 to 1,295 s each on 16 vCPUs (AMD EPYC, Intel Xeon).", "HSE06 levels in VASP, 4 runs (99 to 102 atoms): 173 to 233 s each on 16 vCPUs (AMD EPYC, Intel Xeon).", "r²SCAN optical spectrum in VASP, 4 runs (99 to 102 atoms): 512 to 530 s each on 16 vCPUs (AMD EPYC, Intel Xeon)."]}